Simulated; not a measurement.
{"material": "amorphous Sr₀.₆La₀.₄O₁.₂ on InGaAs₂", "family": "amorphous insulators on silicon, germanium and other cubic channels", "design": {"channel": "InGaAs2", "host": "Sr", "guest": "La", "share": 0.4, "nitrogen": 0}, "what": "one cell of amorphous Sr₀.₆La₀.₄O₁.₂", "formula": "La18Sr27O54", "method": "Quenched from the melt with the learned potential PET-MAD, which also gave the vibrations, and relaxed with its cell in r²SCAN (our DFT code). The gap with vibrations is from one snapshot, so its difference from the gap at rest is noisy. A gap is at Γ. It passes over one filled level for every 20 anions, and up to as many empty ones that are spread over fewer than ten atoms. The optical permittivity is from r²SCAN in VASP.", "check_against_measurements": {"summary": "This method failed its check, against internal photoemission from one group on 12 channels and photoemission from seven groups on silicon. Between channels, a change in the insulator's conduction edge over the channel's valence edge was 0.68 eV off (root mean square), where 0.5 was allowed and predicting no change gives 0.70. A change of insulator was 0.69 eV off for electrons, against 0.64, and 0.87 for holes, against 0.92. Without silica, both were about twice as far off as predicting no change. Against internal photoemission, the conduction edges of insulators other than silica lay 0.5 eV too low on silicon, on average, and 0.5 eV too high on germanium. Barriers for holes were 0.7 eV too high on average, and Al₂O₃'s and HfO₂'s on silicon 0.9 to 2.3 eV too high. Nine of the alloy channels weren't compared, SiGe among them. The channel's gap, which the barrier for electrons subtracts, is unchecked, as are the density, the permittivity and the bonds.", "properties": {}}, "caveats": ["By our own rule, a cell is partly crystallised if its cations' strongest Bragg peak is over half a perfect crystal's. Glassy ones have 0.15 to 0.4 of it, and some lie between.", "The hybrid's gaps of these glasses can miss those of real films by about 2 eV either way. Silica's is 9.9 eV against a measured 8.9 (Afanas'ev and Stesmans, 2000)."], "quench_ps": 13.8, "partly_crystallised": false, "density_g_cm3": 4.687, "optical_permittivity_zz": 3.436, "gap_ev": {"r2scan": 2.542, "hse06": 3.447, "dielectric_dependent_pbe0": 4.494, "dielectric_dependent_pbe0_with_vibrations": 4.224}, "cations": {"La": {"anions_around": 5.5, "median_bond_angstrom": 2.403}, "Sr": {"anions_around": 5.148, "median_bond_angstrom": 2.5}}, "largest_force_left_ev_angstrom": 0.031, "structure_from_learned_potential": {"lattice_angstrom": [[12.649, 0.0, 0.0], [0.0, 12.649, 0.0], [0.0, 0.0, 12.649]], "sites_fractional": [["O", 0.9387, 0.0593, 0.733], ["La", 0.8738, 0.6817, 0.4164], ["La", 0.7467, 0.1904, 0.3314], ["La", 0.6255, 0.8534, 0.7958], ["Sr", 0.2255, 0.8226, 0.8899], ["O", 0.5514, 0.4766, 0.2735], ["Sr", 0.0761, 0.8832, 0.4726], ["La", 0.0485, 0.1671, 0.317], ["La", 0.1056, 0.5379, 0.9032], ["Sr", 0.9685, 0.025, 0.0784], ["O", 0.0041, 0.4044, 0.0072], ["O", 0.7732, 0.4087, 0.0178], ["La", 0.3899, 0.6008, 0.8687], ["Sr", 0.4584, 0.0846, 0.7903], ["O", 0.2613, 0.474, 0.975], ["O", 0.6499, 0.0296, 0.3974], ["O", 0.6077, 0.7655, 0.9519], ["O", 0.5099, 0.749, 0.5138], ["Sr", 0.623, 0.4148, 0.4413], ["O", 0.6997, 0.5049, 0.7553], ["Sr", 0.8689, 0.4128, 0.8452], ["La", 0.7396, 0.8227, 0.0629], ["O", 0.064, 0.3509, 0.2868], ["O", 0.8914, 0.1063, 0.2422], ["O", 0.8937, 0.9721, 0.5134], ["Sr", 0.8897, 0.5594, 0.0905], ["O", 0.0107, 0.5146, 0.7413], ["Sr", 0.3759, 0.3846, 0.5893], ["O", 0.3456, 0.7264, 0.9984], ["La", 0.6309, 0.3997, 0.1327], ["O", 0.9257, 0.23, 0.428], ["O", 0.9165, 0.8459, 0.1], ["Sr", 0.3542, 0.5908, 0.1375], ["O", 0.619, 0.0204, 0.871], ["Sr", 0.3963, 0.34, 0.9674], ["O", 0.5374, 0.9669, 0.6425], ["O", 0.7034, 0.2471, 0.4933], ["La", 0.2987, 0.8488, 0.3078], ["O", 0.0615, 0.6649, 0.03], ["Sr", 0.6119, 0.6606, 0.2831], ["O", 0.8588, 0.6162, 0.9036], ["Sr", 0.3783, 0.8494, 0.6384], ["Sr", 0.6318, 0.1228, 0.0355], ["O", 0.4412, 0.7368, 0.2497], ["Sr", 0.415, 0.3207, 0.2706], ["O", 0.7215, 0.6512, 0.1274], ["La", 0.7948, 0.0897, 0.8404], ["O", 0.2807, 0.4524, 0.243], ["O", 0.226, 0.6459, 0.7999], ["La", 0.574, 0.6094, 0.647], ["O", 0.4658, 0.4747, 0.753], ["O", 0.5057, 0.4903, 0.0214], ["Sr", 0.8316, 0.9401, 0.3277], ["O", 0.5941, 0.2194, 0.204], ["O", 0.974, 0.7287, 0.5658], ["O", 0.7302, 0.7834, 0.3714], ["O", 0.9765, 0.5913, 0.2797], ["O", 0.9743, 0.8176, 0.3372], ["O", 0.7915, 0.3525, 0.2434], ["La", 0.9006, 0.2867, 0.1012], ["O", 0.0749, 0.1804, 0.131], ["O", 0.4806, 0.724, 0.7528], ["O", 0.8079, 0.8905, 0.8546], ["O", 0.2128, 0.6876, 0.2704], ["O", 0.6337, 0.9493, 0.1364], ["Sr", 0.956, 0.7772, 0.9136], ["Sr", 0.8482, 0.6018, 0.6807], ["Sr", 0.5452, 0.1489, 0.5337], ["Sr", 0.1689, 0.3531, 0.1144], ["O", 0.2622, 0.8212, 0.4832], ["La", 0.6045, 0.3373, 0.7734], ["Sr", 0.1288, 0.6292, 0.6374], ["O", 0.156, 0.985, 0.2778], ["La", 0.9009, 0.8798, 0.6724], ["O", 0.374, 0.9666, 0.1791], ["La", 0.0545, 0.7511, 0.1919], ["O", 0.8309, 0.144, 0.0086], ["La", 0.1515, 0.514, 0.3419], ["Sr", 0.3801, 0.6347, 0.4324], ["O", 0.7291, 0.7719, 0.6499], ["La", 0.2338, 0.0668, 0.1142], ["O", 0.2301, 0.5271, 0.5037], ["Sr", 0.8576, 0.1682, 0.5878], ["O", 0.3206, 0.229, 0.1086], ["O", 0.3041, 0.9657, 0.7795], ["O", 0.492, 0.5158, 0.5236], ["O", 0.4798, 0.2401, 0.6852], ["Sr", 0.4721, 0.8331, 0.0788], ["O", 0.1333, 0.9783, 0.9834], ["O", 0.5497, 0.2463, 0.921], ["O", 0.7873, 0.5333, 0.4865], ["Sr", 0.9037, 0.4117, 0.3829], ["Sr", 0.1204, 0.0255, 0.7967], ["La", 0.6384, 0.8702, 0.5099], ["O", 0.451, 0.2806, 0.4428], ["Sr", 0.5274, 0.0429, 0.2571], ["O", 0.7782, 0.2518, 0.7581], ["O", 0.059, 0.8494, 0.7634], ["Sr", 0.6705, 0.5832, 0.9384]]}, "structure_after_r2scan": {"lattice_angstrom": [[12.644, 0.123, -0.229], [0.123, 12.61, 0.2], [-0.229, 0.2, 12.742]], "sites_fractional": [["O", 0.9502, 0.0698, 0.7277], ["La", 0.8778, 0.6879, 0.3913], ["La", 0.7422, 0.2016, 0.3281], ["La", 0.6379, 0.8557, 0.8031], ["Sr", 0.2111, 0.8035, 0.9068], ["O", 0.5353, 0.4772, 0.2775], ["Sr", 0.0871, 0.8818, 0.4472], ["La", 0.041, 0.1728, 0.322], ["La", 0.1009, 0.5363, 0.8976], ["Sr", 0.9563, 0.0121, 0.0968], ["O", 0.0018, 0.4034, 0.0059], ["O", 0.7636, 0.3992, 0.0045], ["La", 0.3855, 0.5854, 0.8714], ["Sr", 0.4591, 0.0893, 0.794], ["O", 0.2567, 0.4502, 0.9541], ["O", 0.6433, 0.0347, 0.3989], ["O", 0.6389, 0.7749, 0.974], ["O", 0.5042, 0.7531, 0.4913], ["Sr", 0.6133, 0.4103, 0.4492], ["O", 0.7011, 0.5107, 0.7495], ["Sr", 0.8626, 0.4198, 0.8403], ["La", 0.7275, 0.7996, 0.133], ["O", 0.0645, 0.3529, 0.2832], ["O", 0.883, 0.1115, 0.2458], ["O", 0.9296, 0.993, 0.5012], ["Sr", 0.9007, 0.5556, 0.0889], ["O", 0.0042, 0.5205, 0.735], ["Sr", 0.3776, 0.3847, 0.5897], ["O", 0.3557, 0.7146, 0.9981], ["La", 0.6429, 0.4325, 0.1427], ["O", 0.9245, 0.2457, 0.4238], ["O", 0.8977, 0.8272, 0.0905], ["Sr", 0.3775, 0.5923, 0.1493], ["O", 0.6285, 0.0241, 0.8655], ["Sr", 0.4018, 0.3291, 0.0012], ["O", 0.5344, 0.9613, 0.6422], ["O", 0.7071, 0.2467, 0.4925], ["La", 0.3259, 0.8435, 0.3143], ["O", 0.0743, 0.6763, 0.0198], ["Sr", 0.5971, 0.6497, 0.3373], ["O", 0.8596, 0.6088, 0.9097], ["Sr", 0.3723, 0.8525, 0.6587], ["Sr", 0.6422, 0.1248, 0.031], ["O", 0.4583, 0.7414, 0.2387], ["Sr", 0.4173, 0.3209, 0.2731], ["O", 0.7221, 0.6098, 0.1533], ["La", 0.8032, 0.0908, 0.831], ["O", 0.2786, 0.4504, 0.2279], ["O", 0.2215, 0.6422, 0.7992], ["La", 0.5691, 0.6112, 0.651], ["O", 0.468, 0.4774, 0.7457], ["O", 0.5054, 0.4922, 0.0152], ["Sr", 0.8264, 0.9566, 0.3468], ["O", 0.5945, 0.2328, 0.1987], ["O", 0.9694, 0.7301, 0.5473], ["O", 0.7272, 0.7918, 0.3507], ["O", 0.9908, 0.5999, 0.2689], ["O", 0.9654, 0.8296, 0.3127], ["O", 0.8004, 0.3568, 0.2348], ["La", 0.8941, 0.2826, 0.0917], ["O", 0.0684, 0.172, 0.1387], ["O", 0.4889, 0.7209, 0.7645], ["O", 0.8146, 0.9021, 0.8068], ["O", 0.2259, 0.692, 0.2785], ["O", 0.6301, 0.9604, 0.1381], ["Sr", 0.9336, 0.7792, 0.9131], ["Sr", 0.8414, 0.6054, 0.6539], ["Sr", 0.5535, 0.1482, 0.539], ["Sr", 0.1654, 0.3447, 0.1124], ["O", 0.2627, 0.8094, 0.4993], ["La", 0.5981, 0.3384, 0.7876], ["Sr", 0.1247, 0.6314, 0.6337], ["O", 0.168, 0.9611, 0.28], ["La", 0.9178, 0.8899, 0.6578], ["O", 0.3757, 0.9584, 0.1791], ["La", 0.0673, 0.7607, 0.181], ["O", 0.8381, 0.1348, 0.0021], ["La", 0.1569, 0.5097, 0.3317], ["Sr", 0.3524, 0.6397, 0.4539], ["O", 0.7185, 0.7673, 0.642], ["La", 0.2255, 0.0558, 0.1249], ["O", 0.2194, 0.5167, 0.5055], ["Sr", 0.8696, 0.1897, 0.589], ["O", 0.3167, 0.2151, 0.1314], ["O", 0.3033, 0.9646, 0.7977], ["O", 0.4882, 0.5215, 0.5197], ["O", 0.4902, 0.2436, 0.6831], ["Sr", 0.4741, 0.8405, 0.0658], ["O", 0.1192, 0.9583, 0.0029], ["O", 0.524, 0.2289, 0.9152], ["O", 0.7766, 0.5454, 0.4643], ["Sr", 0.9044, 0.4232, 0.3701], ["Sr", 0.119, 0.0191, 0.8144], ["La", 0.628, 0.8708, 0.51], ["O", 0.4523, 0.282, 0.4475], ["Sr", 0.5229, 0.0551, 0.2482], ["O", 0.7734, 0.2581, 0.7554], ["O", 0.0563, 0.8463, 0.7691], ["Sr", 0.6733, 0.5904, 0.932]]}, "run_times": ["r²SCAN and HSE06 on the channel's crystal in our DFT code (8 atoms): 279 s on 16 vCPUs (AMD EPYC).", "melt, quench and vibrations of the glass with PET-MAD, 6 runs (99 atoms): 1,492 to 2,119 s each on 4 vCPUs (AMD EPYC).", "r²SCAN relaxation of the glass in our DFT code, 6 runs (99 atoms): 334 to 785 s each on 16 vCPUs (AMD EPYC, Intel Xeon).", "levels of the glass in our DFT code, once with HSE06 and twice with dielectric-dependent PBE0, 6 runs (99 atoms): 349 to 978 s each on 16 vCPUs (AMD EPYC, Intel Xeon).", "melt and quench of the insulator on the channel with PET-MAD, 10 runs (232 atoms): 476 to 1,099 s each on 16 vCPUs (AMD EPYC, Intel Xeon).", "r²SCAN relaxation of the stack in our DFT code, 10 runs (232 atoms): 401 to 931 s each on 16 vCPUs (AMD EPYC, Intel Xeon)."]}